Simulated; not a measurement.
{"formula": "SrCu4As2", "space_group": "P4_2/mnm", "property": "band gap", "method": {"name": "HSE06, without phonons or spin–orbit coupling", "program": "dft", "known_error": "In our tests HSE06 closed several narrow gaps, of up to 0.3 eV, and an optical one of 0.75 eV. A zero can also be false where the real crystal has a lower symmetry."}, "caution": "The crystal's structure or ground state is in some doubt; see the notes after the results.", "values": {"band_gap_eV": 0.0}, "structure": {"cell": {"a": 7.633, "c": 3.921}, "sites": [["Sr", "2a", 0, 0, 0], ["Cu", "8i", 0.152, 0.5821, 0], ["As", "4f", 0.2797, 0.2797, 0]], "relaxed_in": "r²SCAN", "starting_structure": "a calculated one from the Alexandria database"}, "ground_state": {"method": "r²SCAN", "program": "dft", "energy_above_hull_meV_per_atom": 53, "band_gap_eV": 0.0, "magnetic_order": "none"}, "notes_on_the_results": {"notes": ["The remaining notes are on the crystal's structure and ground state.", "Another structure of this formula, a measured one (COD 1521016) in space group R-3m, lies 25 meV per atom below the crystal."]}, "run_times": {"this_property": ["HSE06 single point with band energies (14 atoms, 64 k-points, bands at 6 k-points): 78 s on 16 vCPUs (Intel Xeon)."]}}